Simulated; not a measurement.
{"material": "Ti2SnC", "structure_type": "space group P6_3/mmc", "space_group": "P6_3/mmc (194)", "method": "Plane-wave PAW DFT, on a perfect, fully ordered crystal. r²SCAN, PBEsol and RPBE each relaxed it at 0 K within its space group, and searched its primitive cell for a lower electronic or magnetic state. Each keeps its own lattice. The main method is r²SCAN, whose lattice and moments any further method takes, with no such search. Spin–orbit coupling is left out unless it's named. Each film or square line is a flawless single crystal at 295 K, with the bulk's bands, and with walls that are assumed to scatter every electron diffusely. Grain boundaries, liners, surface states and confinement are left out, so the narrowest widths only show that model's limit. It's solved in the relaxation-time approximation, in which each state takes the transport time of the nearest patch of the Fermi surface in the bulk's full Boltzmann solution for scattering by phonons. A mean is over 192 evenly spread orientations, as for long grains in series.", "lab_check": "This model passed its lab check on elemental metals' films. With diffuse faces the main method differed from 16 measured rises in resistivity of thin single-crystal films, of 6 elemental metals and nearly all from one laboratory, by 39% on average (12 too low), where our limit for passing is 50%, and gave about half of the one magnet's. It differed from 12 less certain values by a factor of 1.5 on average. An earlier study of this model missed a stricter limit on more films. Lines are unchecked. No compound has a firm check.", "conventional_cell_by_method": {"r²SCAN": {"a_A": 3.1647, "c_A": 13.7292}, "PBEsol": {"a_A": 3.1383, "c_A": 13.6408}, "RPBE": {"a_A": 3.1973, "c_A": 13.9156}}, "primitive_cell_in_r²SCAN": {"vectors_A": [[3.1647, 0.0, 0.0], [-1.5824, 2.7407, 0.0], [0.0, 0.0, 13.7292]], "fractional_sites": [["Ti", 0.3333, 0.6667, 0.5809], ["Ti", 0.6667, 0.3333, 0.0809], ["Ti", 0.6667, 0.3333, 0.4191], ["Ti", 0.3333, 0.6667, 0.9191], ["Sn", 0.3333, 0.6667, 0.25], ["Sn", 0.6667, 0.3333, 0.75], ["C", 0.0, 0.0, 0.0], ["C", 0.0, 0.0, 0.5]]}, "largest_difference_from_a_fuller_solution_on_the_Cartesian_axes_at_5_to_20_nm_percent": {"r²SCAN": 1.0, "PBEsol": 1.0, "RPBE": 0.9, "r²SCAN with spin–orbit coupling": 1.0}, "widths_nm": [2, 3, 4, 5, 7, 10, 15, 20, 30, 50], "mean_resistivity_uohm_cm": {"r²SCAN": {"bulk": 16.5, "film": [54.2, 42.6, 36.5, 32.7, 28.2, 24.6, 21.8, 20.4, 19.0, 17.9], "line": [101.0, 72.8, 58.6, 50.0, 40.2, 32.8, 27.0, 24.2, 21.4, 19.3]}, "PBEsol": {"bulk": 15.1, "film": [51.5, 40.5, 34.6, 30.9, 26.6, 23.1, 20.4, 19.0, 17.6, 16.5], "line": [97.3, 70.0, 56.2, 47.9, 38.4, 31.1, 25.5, 22.7, 20.0, 17.9]}, "RPBE": {"bulk": 18.4, "film": [58.4, 46.1, 39.6, 35.6, 30.8, 27.0, 24.0, 22.5, 21.0, 19.9], "line": [107.0, 77.8, 62.8, 53.8, 43.4, 35.6, 29.5, 26.5, 23.6, 21.4]}, "r²SCAN with spin–orbit coupling": {"bulk": 17.1, "film": [56.2, 44.2, 37.9, 33.9, 29.2, 25.5, 22.6, 21.1, 19.6, 18.6], "line": [104.0, 75.2, 60.6, 51.7, 41.5, 33.9, 28.0, 25.0, 22.2, 20.0]}}, "least_and_most_of_the_orientations_tried_in_r²SCAN_uohm_cm": {"film": {"5 nm": [15.3, 54.6], "10 nm": [13.2, 39.1], "20 nm": [12.0, 32.2]}, "line": {"5 nm": [25.7, 74.4], "10 nm": [18.5, 48.4], "20 nm": [14.6, 36.4]}}, "by_top_face_in_r²SCAN_uohm_cm": {"(0001), with the current along [11-20]": {"film": {"5 nm": 15.3, "10 nm": 13.2, "20 nm": 12.0}, "line": {"5 nm": 26.3, "10 nm": 18.5, "20 nm": 14.6}}, "(0001), with the current at right angles to [11-20]": {"film": {"5 nm": 15.3, "10 nm": 13.2, "20 nm": 12.0}, "line": {"5 nm": 25.7, "10 nm": 18.5, "20 nm": 14.7}}, "(10-10), with the current along [-12-10]": {"film": {"5 nm": 20.6, "10 nm": 16.0, "20 nm": 13.5}, "line": {"5 nm": 26.3, "10 nm": 18.5, "20 nm": 14.6}}, "(10-10), with the current at right angles to [-12-10]": {"film": {"5 nm": 40.3, "10 nm": 34.9, "20 nm": 31.4}, "line": {"5 nm": 52.8, "10 nm": 41.8, "20 nm": 35.2}}, "(11-20), with the current along [1-100]": {"film": {"5 nm": 21.6, "10 nm": 16.6, "20 nm": 13.7}, "line": {"5 nm": 25.7, "10 nm": 18.5, "20 nm": 14.7}}, "(11-20), with the current at right angles to [1-100]": {"film": {"5 nm": 42.6, "10 nm": 35.8, "20 nm": 31.8}, "line": {"5 nm": 52.8, "10 nm": 41.9, "20 nm": 35.2}}, "(10-11), with the current along [-12-10]": {"film": {"5 nm": 20.8, "10 nm": 16.1, "20 nm": 13.5}, "line": {"5 nm": 26.4, "10 nm": 18.6, "20 nm": 14.6}}, "(10-11), with the current at right angles to [-12-10]": {"film": {"5 nm": 48.8, "10 nm": 37.7, "20 nm": 32.1}, "line": {"5 nm": 63.3, "10 nm": 45.2, "20 nm": 36.0}}}, "mean_resistivity_of_a_10_nm_line": {"range_across_methods_as_percent_of_their_mean": 13.0, "over_copper's_in_the_same_functional": {"r²SCAN": 4.04, "PBEsol": 3.88, "RPBE": 4.1, "r²SCAN with spin–orbit coupling": 4.17}}, "mean_resistivity_of_a_5_nm_line": {"range_across_methods_as_percent_of_their_mean": 11.0, "over_copper's_in_the_same_functional": {"r²SCAN": 3.45, "PBEsol": 3.34, "RPBE": 3.48, "r²SCAN with spin–orbit coupling": 3.56}}, "run_times": ["r²SCAN relaxation of the crystal, with a search for lower electronic states, in the DFT code (8 atoms): 43 s on 32 vCPUs (AMD EPYC).", "PBEsol relaxation of the crystal, with a search for lower electronic states, in the DFT code (8 atoms): 30 s on 32 vCPUs (AMD EPYC).", "RPBE relaxation of the crystal, with a search for lower electronic states, in the DFT code (8 atoms): 46 s on 32 vCPUs (Intel Xeon).", "r²SCAN phonons and phonon-limited resistivity, in the DFT code (8 atoms): 74 s on one H100.", "PBEsol phonons and phonon-limited resistivity, in the DFT code (8 atoms): 62 s on one H100.", "RPBE phonons and phonon-limited resistivity, in the DFT code (8 atoms): 79 s on one H100.", "r²SCAN with spin–orbit coupling phonons and phonon-limited resistivity, in the DFT code (8 atoms): 5,040 s on 32 vCPUs (Intel Xeon)."]}